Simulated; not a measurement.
{"formula": "YCuSb2", "space_group": "P4/nmm", "property": "core-level shift in X-ray photoemission", "of": {"line": "Y 3d", "reference": "yttrium, in space group 194"}, "method": {"name": "r²SCAN without spin–orbit coupling, with a core electron lifted to the Fermi level on one atom in a supercell of 64 atoms, and the valence electrons relaxed (ΔSCF). Our own script subtracts the reference crystal's result", "program": "VASP 6.6.1", "known_error": "In our tests on 43 lines of metals it missed the measured shifts by 0.3 eV on average, and Pd's and Pt's in intermetallics were about 0.6 too high."}, "notes": ["A positive shift is a higher binding energy than the reference's. The initial-state part is from the level's depth in the ground state, and the screening part is positive where the hole is screened less well than in the reference. Satellites, vibrations and surfaces are left out.", "The level's depth is from the crystal's own cell, and the screening part from two runs of the supercell with the same settings, with the hole and without. There the hole's atom is a species of its own, and the others may have softer PAW files.", "The reference was calculated at its measured structure."], "values": {"binding_energy_from_the_fermi_level_eV": 156.69, "binding_energy_shift_eV": 0.89, "initial_state_part_eV": 0.66, "screening_part_eV": 0.23, "counted_from": "the Fermi level", "reference_counted_from": "the Fermi level"}, "structure": {"origin_choice": 2, "cell": {"a": 4.256, "c": 10.103}, "sites": [["Y", "2c", 0.25, 0.25, 0.2523], ["Cu", "2a", 0.75, 0.25, 0], ["Sb", "2b", 0.75, 0.25, 0.5], ["Sb", "2c", 0.25, 0.25, 0.8426]], "relaxed_in": "r²SCAN", "starting_structure": "a calculated one from the Materials Project"}, "ground_state": {"method": "r²SCAN", "program": "our DFT code", "energy_above_hull_meV_per_atom": 0, "magnetic_order": "none"}, "run_times": {"this_property": ["VASP, r²SCAN ground state with its core levels, 2 runs: 54 s (2 atoms, 3,888 k-points) and 3.9 min (8 atoms, 486 k-points) on 16 vCPUs.", "VASP, r²SCAN ΔSCF core-level binding energy from a ground state and a core-hole run, 2 runs: 9.4 min (36 atoms, 3×3×3 k-mesh) and 20 min (64 atoms, 16 k-points) on 16 vCPUs (AMD EPYC).", "Together these used 9.1 vCPU-hours.", "Its runs, timed or not, include those on its reference."]}}